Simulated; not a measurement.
{"formula": "LaScZn2In2", "space_group": "P3m1", "property": "optical response and colour of a metal", "method": {"name": "r²SCAN", "program": "dft", "known_error": "In our tests on 21 metals, its reflectance near 633 nm missed the measured one by 4 percentage points in the median, but by 19 to 28 in copper, TiN and AuAl₂, and in an earlier test by 38 in VN."}, "notes": ["The spectrum is that of independent particles, without local fields or spin–orbit coupling. The free electrons' damping isn't calculated, but taken as 0.1 eV. The transitions between bands are smeared by 0.1 eV, and their lifetimes, which would smooth peaks and dips, are left out.", "A reflectance is a flat surface's at normal incidence, and the colour is that of its mirror reflection in daylight. They and ε are means over polarisations. The film is free-standing and has that mean ε, and the sunlight is AM1.5G. The sphere is far smaller than the wavelength, and a value for a range is a mean over photon energy.", "r²SCAN misplaces the f levels of La, so the transitions from or to them are unreliable.", "The lowest plasmon is taken as the first energy at which ε₁ rises through zero with an ε₂ under 2, or under 5 if that zero is sharp. The strongest peak of energy loss can lie far higher. Over 8 eV ε₁ often grazes zero, so the plasmon can be many eV wide, and another zero could have counted. Its energy hasn't been tested against measurement."], "values": {"unscreened_plasma_energy_of_free_electrons_eV": 2.23, "least_unscreened_plasma_energy_over_polarisations_eV": 1.19, "polarisation_of_plasmon_and_onset": "across c", "lowest_plasmon_eV": 12.42, "interband_onset_eV": null, "reflectance_percent": {"450 nm": 51, "550 nm": 53, "633 nm": 56, "650 nm": 57}, "permittivity_at_633_nm": {"ε1": -3.0, "ε2": 21}, "interband_ε2": {"0.5 eV": 5.3, "0.75 eV": 53, "1 eV": 44, "1.25 eV": 33, "1.5 eV": 23, "2 eV": 19, "3 eV": 14, "5 eV": 11}, "plasmonic_quality_−ε1/ε2_at_633_nm": 0.14, "colour_CIELAB": {"L*": 78, "a*": -1, "b*": 3, "C*": 3}, "sunlight_absorbed_by_an_opaque_piece_percent": 44, "daylight_through_a_10_nm_film_percent": 25, "width_of_hyperbolic_range_eV": 0.0, "absorption_of_a_small_sphere_in_water_um2_per_um3": {"400 to 700 nm": 17, "700 to 1350 nm": 4.6}, "mean_interband_ε2_from_800_to_2500_nm": 35}, "structure": {"cell": {"a": 4.601, "c": 7.511}, "sites": [["La", "1a", 0, 0, 0], ["Sc", "1a", 0, 0, 0.4983], ["Zn", "1b", "1/3", "2/3", 0.3253], ["Zn", "1c", "2/3", "1/3", 0.7644], ["In", "1b", "1/3", "2/3", 0.7015], ["In", "1c", "2/3", "1/3", 0.2549]], "relaxed_in": "r²SCAN", "starting_structure": "a calculated one from the Open Quantum Materials Database"}, "ground_state": {"method": "r²SCAN", "program": "dft", "energy_above_hull_meV_per_atom": 4, "magnetic_order": "none"}, "notes_on_the_results": {"notes": ["The free electrons' plasma energy is 2.23 eV (2.6 across c and 1.2 along c). The plasmon is given for light polarised across c, where the crystal conducts best. That polarisation's ε₁ first rises through zero at 0.42 eV, but with an ε₂ of 16 that is too damped to count as a plasmon. The lowest zero that is sharp, or has little loss, is the plasmon at 12.42 eV.", "Up to 8 eV, the mean ε₂ of the transitions between bands has local peaks of 52 at 0.8 eV and 14 at 4.4 eV. For light polarised across c, the ε₂ of the transitions between bands is already over 1 at 0.3 eV, the lowest energy that is looked at, so no onset is given. A clear window, in which it stays under 1 just above the plasmon, is looked for only where the plasmon lies under 5 eV.", "At 633 nm, by axis, ε is 2.1 + 17i across c and −13 + 28i along c. Depending on the polarisation, it reflects 49% across c and 68% along c, a contrast of 19 points.", "The absorption of a small sphere of it in water has no strong, clear peak between 0.5 and 5 eV, but rises to 49 μm² per μm³ by 5 eV. The sphere's plasmon needs ε₁ near −3.5 and a small ε₂.", "From 1.79 eV to 2.70 eV, ε₁ is negative for one polarisation and positive for another, and that is the widest of several such stretches. But to count as hyperbolic it has to be larger in size than ε₂ in both, and no such range is 0.05 eV wide. Within that stretch it comes nearest at 2.16 eV, where ε is 5.4 + 17i across c and −10 + 18i along c."]}, "run_times": {"this_property": ["r²SCAN single point with independent-particle optics (6 atoms, 450 k-points, 94 bands, k·p interpolation between the k-points): 59 s on 4 vCPUs (AMD EPYC)."]}}